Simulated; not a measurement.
{"formula": "Rb2SeF6", "space_group": "P-3m1", "property": "spin–orbit splittings at the band edges", "method": {"name": "r²SCAN with spin–orbit coupling", "program": "dft", "known_error": "In our tests on 11 semiconductors with no atom heavier than tellurium, r²SCAN's split-off energies were typically 5% under the measured ones (in Carrier and Wei, arXiv:cond-mat/0403409), while its gaps are usually too narrow, and its spin splittings have had only one test against measurement (Sakano et al., arXiv:1205.3005)."}, "notes": ["The bands, and so the gap, were made self-consistent with spin–orbit coupling, with no atom moved.", "The crystal has an inversion, which with time reversal keeps every level twofold, so no band's spins are split.", "Coordinates of k are in the reciprocal axes of the conventional cell.", "The remaining notes are on the crystal's structure and ground state.", "The gap of a halide in r²SCAN is typically 25 to 35% too narrow, by our tests."], "structure": {"cell": {"a": 5.983, "c": 4.801}, "sites": [["Rb", "2d", "1/3", "2/3", 0.2931], ["Se", "1a", 0, 0, 0], ["F", "6i", 0.1573, 0.8427, 0.7773]], "relaxed_in": "r²SCAN", "starting_structure": "a calculated one, made by putting other elements into a structure from the Materials Project or the Crystallography Open Database and relaxing it with the learned potential PET-OMat"}, "values": {"r²SCAN_gap_without_the_coupling_eV": 4.44, "r²SCAN_gap_with_the_coupling_eV": 4.39, "valence_top_at": "H", "conduction_bottom_at": "near k = (0, 0, 0.21)", "valence_spin_splitting_meV": 0, "valence_spin_splitting_coefficient_α_eV_Å": 0, "conduction_spin_splitting_meV": 0, "conduction_spin_splitting_coefficient_α_eV_Å": 0}, "ground_state": {"method": "r²SCAN", "program": "dft", "energy_above_hull_meV_per_atom": 0, "magnetic_order": "none"}, "notes_on_the_results": {"notes": ["Without the coupling, neither edge is a threefold level that lies clear of the other bands, so no split-off energy is given."]}, "run_times": {"this_property": ["r²SCAN+SOC single point with band energies (9 atoms, 80 k-points, with a search for the band edges over many further k-points): 4 s on 16 vCPUs (AMD EPYC)."]}}